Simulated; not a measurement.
{"formula": "RbAg2SbS4", "space_group": "P3_221", "property": "relaxed structure and ground state", "method": {"name": "AM05", "program": "VASP 6.6.1", "in_general": "The crystal is relaxed with density functional theory in VASP, a plane-wave PAW code, using AM05, a GGA functional, with spin. DFT starts from a learned potential's guess (PET-MAD or PET-OMat) where that lies near the starting structure, and from the starting structure too where the guess goes far. A few collinear magnetic orders are tried wherever a moment survives, and the relaxation keeps the starting symmetry unless such an order lowers it. All this is at 0 K, for perfectly ordered crystals, without zero-point energy, spin–orbit coupling, a Hubbard U or long-range dispersion forces. VASP gives the energies, forces and stresses, and our own optimiser moves the atoms and the cell, with the stress corrected for the finite cutoff."}, "values": {"volume_Å3_per_atom": 26.46, "density_g_per_cm3": 4.32, "band_gap_eV": 0.59, "least_direct_gap_eV": 0.67, "magnetic_order": "none"}, "structure": {"cell": {"a": 6.635, "c": 16.653}, "sites": [["Rb", "3a", 0.4398, 0, "2/3"], ["Ag", "6c", 0.0869, 0.4136, 0.5744], ["Sb", "3b", 0.2821, 0, "1/6"], ["S", "6c", 0.0292, 0.509, 0.9474], ["S", "6c", 0.0966, 0.7638, 0.5044]], "relaxed_in": "AM05", "starting_structure": "a measured one from the Crystallography Open Database", "before_relaxation": {"space_group": "P3_221", "cell": {"a": 6.63, "c": 16.7}, "sites": [["Rb", "3a", 0.443, 0, "2/3"], ["Ag", "6c", 0.0979, 0.3807, 0.5705], ["Sb", "3b", 0.2782, 0, "1/6"], ["S", "6c", 0.0198, 0.4934, 0.9467], ["S", "6c", 0.0924, 0.7598, 0.5079]]}}, "measured": ["Measured at an unlisted temperature: a = 6.630 Å and c = 16.700 Å (Schimek et al., Journal of Solid State Chemistry, 1996; COD 1509707). The relaxed volume is 0.1% smaller. In the measured cell, the relaxed fractional coordinates put every atom within 0.27 Å of its measured place."], "notes_on_the_results": {"notes": ["Relaxed RbAg₂SbS₄: space group P3_221, 24 atoms in the primitive cell, 26.46 Å³ per atom, 4.32 g/cm³", "Neighbours: Rb has 8 S at 3.37 to 3.48 Å. Ag has 4 S (2 at 2.50, 1 at 2.57 and 1 at 2.63 Å) [AgS₄, with angles of 94 to 137°]. Sb has 4 S (2 at 2.37 and 2 at 2.38 Å) [SbS₄ tetrahedron]. S1 has 1 Sb at 2.37 Å, 2 Ag at 2.50 and 2.63 Å and 2 Rb at 3.41 and 3.48 Å. S2 has 1 Sb at 2.38 Å, 2 Ag at 2.50 and 2.57 Å and 2 Rb at 3.37 and 3.43 Å. The shortest Rb–Ag distance is 3.72 Å and Ag–Sb 3.83 Å.", "DFT ends in this structure both from the starting structure and from a learned potential's guess.", "Elemental S couldn't be calculated in AM05, so there is no formation energy.", "Magnetism: no moments survive from a start with parallel spins.", "Band gap (AM05): 0.59 eV, indirect, from A to Γ. At their nearest, the two edges' k-points lie 0.19 Å⁻¹ apart. The least direct gap is 0.67 eV, at Γ."]}, "run_times": {"this_calculation": ["VASP, AM05 single point, 5 runs (24 atoms): from 97 s (9 k-points, spin-polarised, light settings) to 5.3 min (72 k-points) on 32 vCPUs (AMD EPYC), summing to 18 min.", "The learned potential PET-OMat, finite-difference Hessian to precondition DFT's relaxation, 2 runs (24 atoms): 14 to 15 s each on 4 vCPUs (AMD EPYC).", "VASP, AM05 relaxation, 2 runs (24 atoms): 8.5 min (9 k-points, 8 steps) and 10 min (36 k-points, 4 steps) on 32 vCPUs (AMD EPYC).", "VASP, AM05 single point with band energies (24 atoms, 50 k-points, bands at 71 k-points): 25 min on 32 vCPUs (AMD EPYC).", "Together these used 33 vCPU-hours."]}}